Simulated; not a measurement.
{"material": "amorphous SiO₂/largely crystalline HfO₂ with an oxide layer of 50% P and 50% Tc", "family": "dipole layers between amorphous silica and largely crystalline hafnia", "design": {"dopant": "P", "codopant": "Tc", "share": 50}, "added_cations_1e14_per_cm2": {"P": 3.63, "Tc": 3.63}, "method": "Learned potentials made this structure. NEP89 quenched the two films, and PET-MAD relaxed them, and then, with every mass set to 25 u, melted the middle of the stack at 5000 K, held it at 3200 K for 4.5 ps, cooled it to 1400 K in 9 ps and then to 100 K, and relaxed it. r²SCAN at 500 eV (PAW, Γ point, dipole correction) then relaxed it for up to 12 steps, towards 0.12 eV/Å. Atoms tagged 0 stayed where the potentials put them, and those tagged 2 moved as one body. The undoped stacks' and crystalline oxides' values were calculated beforehand in the DFT code, with the same PAW files. A threshold shift is the vacuum step of a blank, which is the same stack with a layer of HfO₂, less this stack's. In trials with P alone, no chain of bonds joined the silica to the hafnia in 3 of 16 cells. The shift of such a cell is that of two separate faces with the oxide between them, and not of a bonded gate stack. In trials with Tc alone, no chain of bonds joined the silica to the hafnia in 8 of 11 cells. The shift of such a cell is that of two separate faces with the oxide between them, and not of a bonded gate stack.", "check_against_measurements": "This method missed its check: for six elements, differences between mean shifts were 0.32 V off, where 0.25 was allowed and predicting no change gives 0.44. That supports a large change's direction, and not its size. The other quantities are unchecked. No measured shift was compared for P. No measured shift was compared for Tc.", "limits": "There is no silicon channel, gate metal or fixed charge, and the layer was put at the interface by hand. The potentials have no explicit long-range electrostatics. PET-MAD's energies favour large dipoles more than r²SCAN's do, so it probably exaggerates differences between layers. The slab's free faces can set its gap. The melt's height is fixed by an assumed volume for each oxide, which the added thickness mostly repeats.", "note": "This is one small glass. Its step scatters from glass to glass by 0.6 to 1.2 V, depending on the layer, so only the mean of many is a prediction. A state's shares are as the DFT code divides it among the atoms, and another division would give other shares.", "zero_of_the_shifts": "The blank only adds HfO₂ to HfO₂, which should shift nothing, yet its vacuum step lies 0.26 ± 0.05 V from that of the stack with no layer, for an unknown cause. So the zero of these shifts is unsure by about that much, and those from the blank were mostly more negative than the measured ones.", "r2SCAN": {"vacuum_step_hafnia_less_silica_eV": -0.534, "slab_gap_eV": 0.791, "highest_filled_state_shares": {"O": 0.95, "Si": 0.0, "Hf": 0.05, "P": 0.0, "Tc": 0.0}, "lowest_empty_state_shares": {"O": 0.5, "Si": 0.0, "Hf": 0.0, "P": 0.02, "Tc": 0.48}, "threshold_shift_V": -1.01, "largest_force_left_eV_per_angstrom": 0.105, "dopants": {"P": {"effective_coordination_number": 3.9, "oxygen_bond_angstrom": 1.532, "share_of_its_oxygens_on_Si": 0.19, "share_of_its_oxygens_on_Hf": 0.44}, "Tc": {"effective_coordination_number": 4.0, "oxygen_bond_angstrom": 1.741, "share_of_its_oxygens_on_Si": 0.17, "share_of_its_oxygens_on_Hf": 0.17}}, "Si_O_Si_bridges": 45, "oxygens_on_one_Si": 6, "O_O_bonds": 0}, "structure_from_the_learned_potentials": {"cell_angstrom": [10.5, 10.5, 31.0], "elements": "O Si Si Si O O O Si O O O O O O O Si O O Si Si O O Si O O Si O O Si O Si O Si O Si O O O Si O O O O O Si Si O O O Si O O O O Si O O Si O O O O O Si O Si O Si Si Si O O O O O Hf O Hf O O Hf Hf Hf Hf Hf O O O Hf O O O O Hf O Hf O O O O O O O O O O O O O Hf O Hf Hf O Hf Hf O O O O Hf Hf O O O Hf O O Hf O Hf Hf Hf O O O Hf O O O O Hf O O O P Tc O O O O Tc Tc O O O O O O O Tc O O P O P O O O O O O P O O O", "tags": "11101010011010101100010010001110100001111110111101101010100001010011101011112111111121212122222122121222122212212221111121112221112222112212212111111111111111111111111111111111", "positions_angstrom": [[0.681, 8.228, 12.446], [5.969, 9.808, 9.97], [1.702, 7.278, 11.626], [6.634, 8.382, 7.297], [1.393, 7.449, 18.378], [3.826, 2.789, 8.612], [7.158, 0.342, 10.366], [9.465, 2.589, 8.065], [0.504, 2.255, 7.601], [8.413, 8.333, 12.305], [9.356, 6.64, 10.585], [0.215, 10.23, 7.558], [5.488, 8.954, 11.304], [9.564, 5.928, 5.877], [4.538, 10.395, 9.422], [0.152, 10.073, 5.923], [10.397, 3.554, 11.479], [7.818, 3.884, 10.768], [8.408, 1.641, 5.628], [4.251, 2.934, 7.072], [5.741, 6.997, 7.299], [3.043, 9.967, 11.547], [5.97, 5.375, 7.22], [7.142, 5.053, 6.156], [6.885, 6.221, 11.114], [5.689, 0.572, 5.89], [8.088, 7.968, 6.754], [10.138, 7.206, 8.188], [8.855, 3.229, 11.843], [1.342, 5.737, 11.921], [6.562, 4.805, 10.302], [8.391, 1.663, 7.263], [3.896, 3.213, 10.201], [6.766, 9.087, 8.739], [2.854, 0.858, 5.936], [1.548, 0.157, 5.264], [4.211, 0.313, 5.22], [1.76, 0.796, 9.724], [0.101, 6.615, 9.558], [7.451, 1.636, 15.797], [5.112, 4.175, 10.691], [9.743, 10.119, 11.139], [2.487, 3.815, 10.645], [4.683, 4.481, 6.773], [9.842, 9.146, 12.467], [4.066, 8.848, 12.128], [4.972, 8.231, 16.053], [9.332, 1.809, 9.526], [3.076, 2.492, 6.011], [0.423, 9.97, 15.309], [1.334, 7.54, 10.058], [6.43, 4.784, 8.656], [0.588, 5.075, 9.483], [9.149, 4.119, 7.668], [8.287, 6.804, 11.772], [2.651, 0.53, 7.546], [3.286, 7.451, 11.872], [9.586, 7.378, 6.654], [9.504, 0.503, 5.229], [8.792, 3.213, 5.229], [6.974, 1.133, 5.039], [3.959, 1.809, 10.983], [6.045, 9.573, 6.384], [3.276, 0.49, 10.325], [5.433, 1.809, 6.927], [8.686, 4.574, 6.174], [8.574, 1.672, 11.982], [8.692, 0.774, 10.658], [1.084, 4.494, 10.929], [1.196, 0.878, 8.18], [8.747, 6.04, 13.14], [10.424, 8.464, 5.757], [8.457, 2.76, 22.324], [5.013, 2.785, 22.31], [1.376, 5.382, 22.02], [8.341, 6.881, 20.606], [10.195, 1.389, 24.146], [3.166, 4.171, 21.785], [4.97, 8.017, 22.3], [8.522, 5.38, 22.005], [5.072, 1.549, 20.539], [10.199, 4.24, 21.93], [10.26, 9.527, 21.806], [6.698, 9.428, 21.823], [6.695, 5.168, 25.534], [1.496, 8.056, 22.267], [4.946, 9.12, 25.898], [6.66, 2.805, 20.353], [4.946, 7.752, 24.428], [8.637, 4.948, 15.401], [3.19, 3.918, 23.948], [6.694, 6.636, 24.14], [10.198, 3.917, 23.951], [10.194, 5.167, 25.537], [3.192, 1.388, 24.143], [8.346, 1.502, 20.62], [4.942, 3.871, 25.899], [1.447, 9.117, 25.9], [8.727, 6.88, 18.446], [10.194, 6.636, 24.144], [3.35, 9.613, 17.553], [1.447, 3.87, 25.911], [1.444, 1.06, 25.961], [8.444, 1.063, 25.96], [6.751, 0.298, 20.27], [8.441, 6.315, 25.958], [6.702, 3.916, 23.951], [4.946, 1.061, 25.953], [4.929, 5.281, 22.069], [4.945, 2.502, 24.427], [6.702, 9.165, 23.945], [1.554, 1.546, 20.304], [1.444, 7.752, 24.425], [1.443, 6.313, 25.958], [8.445, 7.754, 24.426], [1.547, 6.872, 20.486], [4.664, 1.148, 18.436], [8.29, 7.488, 15.898], [9.362, 3.354, 20.143], [10.194, 0.63, 20.306], [10.195, 10.414, 25.531], [3.223, 9.376, 21.84], [3.301, 2.649, 20.471], [6.7, 5.582, 20.284], [3.196, 6.637, 24.144], [6.697, 10.417, 25.53], [10.197, 9.166, 23.944], [8.474, 0.036, 22.076], [6.696, 4.185, 21.815], [8.364, 8.039, 22.304], [1.444, 2.504, 24.434], [8.447, 2.506, 24.432], [3.194, 10.413, 25.53], [8.45, 3.871, 25.909], [1.562, 0.086, 21.873], [10.17, 8.014, 20.479], [3.194, 5.166, 25.535], [6.698, 1.388, 24.14], [4.906, 0.071, 21.971], [4.946, 6.314, 25.961], [8.448, 9.12, 25.901], [4.94, 6.728, 20.616], [3.194, 9.165, 23.943], [3.256, 8.016, 20.386], [3.216, 0.067, 19.996], [10.24, 4.105, 19.075], [3.794, 9.312, 15.558], [2.054, 1.149, 18.259], [4.48, 5.379, 15.983], [3.171, 5.543, 20.282], [10.151, 0.736, 16.07], [8.481, 0.826, 16.828], [5.277, 5.35, 17.454], [4.549, 0.292, 15.613], [2.388, 7.635, 16.016], [0.251, 8.828, 16.499], [9.994, 9.806, 13.963], [4.163, 8.979, 13.728], [1.998, 10.11, 15.074], [9.543, 4.377, 17.786], [8.781, 6.215, 16.834], [8.489, 1.606, 18.362], [8.558, 3.664, 13.377], [9.33, 4.861, 14.025], [0.164, 6.406, 16.506], [3.354, 0.366, 18.412], [1.264, 2.797, 22.092], [0.28, 4.761, 14.107], [7.032, 5.395, 17.233], [4.808, 6.71, 18.438], [6.681, 8.06, 20.34], [7.878, 9.79, 17.07], [1.158, 7.58, 16.894], [4.848, 3.94, 18.248], [1.025, 3.314, 19.098], [10.409, 5.434, 19.933]]}, "structure_after_r2SCAN": {"cell_angstrom": [10.5, 10.5, 31.0], "elements": "O Si Si Si O O O Si O O O O O O O Si O O Si Si O O Si O O Si O O Si O Si O Si O Si O O O Si O O O O O Si Si O O O Si O O O O Si O O Si O O O O O Si O Si O Si Si Si O O O O O Hf O Hf O O Hf Hf Hf Hf Hf O O O Hf O O O O Hf O Hf O O O O O O O O O O O O O Hf O Hf Hf O Hf Hf O O O O Hf Hf O O O Hf O O Hf O Hf Hf Hf O O O Hf O O O O Hf O O O P Tc O O O O Tc Tc O O O O O O O Tc O O P O P O O O O O O P O O O", "tags": "11101010011010101100010010001110100001111110111101101010100001010011101011112111111121212122222122121222122212212221111121112221112222112212212111111111111111111111111111111111", "positions_angstrom": [[0.536, 8.287, 12.446], [5.937, 9.838, 9.952], [1.624, 7.332, 11.704], [6.634, 8.382, 7.297], [0.968, 7.983, 18.196], [3.826, 2.789, 8.612], [7.096, 0.41, 10.346], [9.465, 2.589, 8.065], [0.504, 2.255, 7.601], [8.298, 8.441, 12.179], [9.292, 6.718, 10.521], [0.215, 10.23, 7.558], [5.401, 9.036, 11.316], [9.564, 5.928, 5.877], [4.525, 10.43, 9.371], [0.152, 10.073, 5.923], [10.356, 3.614, 11.562], [7.76, 4.001, 10.87], [8.408, 1.641, 5.628], [4.251, 2.934, 7.072], [5.741, 6.997, 7.299], [2.928, 9.976, 11.412], [5.97, 5.375, 7.22], [7.142, 5.053, 6.156], [6.773, 6.348, 10.958], [5.689, 0.572, 5.89], [8.088, 7.968, 6.754], [10.138, 7.206, 8.188], [8.806, 3.322, 11.924], [1.31, 5.772, 11.973], [6.506, 4.859, 10.292], [8.391, 1.663, 7.263], [3.858, 3.236, 10.201], [6.766, 9.087, 8.739], [2.854, 0.858, 5.936], [1.548, 0.157, 5.264], [4.211, 0.313, 5.22], [1.736, 0.882, 9.709], [0.088, 6.647, 9.57], [7.144, 2.433, 15.532], [5.058, 4.223, 10.676], [9.681, 10.215, 11.049], [2.441, 3.815, 10.666], [4.683, 4.481, 6.773], [9.727, 9.247, 12.372], [3.964, 8.97, 12.131], [4.579, 8.872, 16.114], [9.27, 1.917, 9.548], [3.076, 2.492, 6.011], [0.112, 10.479, 15.117], [1.315, 7.557, 10.114], [6.43, 4.784, 8.656], [0.553, 5.101, 9.537], [9.149, 4.119, 7.668], [8.162, 6.922, 11.63], [2.651, 0.53, 7.546], [3.193, 7.546, 12.035], [9.586, 7.378, 6.654], [9.504, 0.503, 5.229], [8.792, 3.213, 5.229], [6.974, 1.133, 5.039], [3.949, 1.823, 10.968], [6.045, 9.573, 6.384], [3.259, 0.536, 10.26], [5.433, 1.809, 6.927], [8.686, 4.574, 6.174], [8.492, 1.762, 11.995], [8.616, 0.881, 10.652], [1.053, 4.526, 10.981], [1.196, 0.878, 8.18], [8.556, 6.096, 12.956], [10.424, 8.464, 5.757], [7.961, 3.486, 22.097], [4.529, 3.517, 22.066], [0.886, 6.098, 21.823], [7.859, 7.602, 20.386], [9.7, 2.128, 23.927], [2.691, 4.869, 21.576], [4.486, 8.751, 22.075], [8.042, 6.107, 21.774], [4.596, 2.272, 20.295], [9.708, 4.95, 21.73], [9.768, 10.238, 21.593], [6.201, 10.148, 21.6], [6.2, 5.907, 25.315], [0.988, 8.789, 22.049], [4.451, 9.859, 25.68], [6.188, 3.515, 20.118], [4.451, 8.491, 24.21], [8.291, 5.396, 15.284], [2.696, 4.657, 23.73], [6.2, 7.375, 23.921], [9.703, 4.657, 23.733], [9.699, 5.906, 25.318], [2.698, 2.128, 23.924], [7.864, 2.196, 20.405], [4.447, 4.61, 25.68], [0.952, 9.856, 25.681], [8.255, 7.557, 18.164], [9.699, 7.376, 23.925], [2.832, 10.317, 17.322], [0.952, 4.609, 25.692], [0.949, 1.799, 25.742], [7.95, 1.802, 25.741], [6.272, 1.007, 20.033], [7.946, 7.054, 25.739], [6.207, 4.655, 23.732], [4.451, 1.8, 25.734], [4.453, 6.007, 21.861], [4.45, 3.241, 24.209], [6.207, 9.904, 23.726], [1.061, 2.247, 20.105], [0.949, 8.491, 24.207], [0.949, 7.052, 25.739], [7.95, 8.493, 24.207], [1.068, 7.564, 20.316], [4.144, 1.83, 18.191], [7.918, 8.015, 15.577], [8.886, 4.036, 19.922], [9.71, 1.324, 20.104], [9.7, 11.153, 25.313], [2.734, 10.096, 21.626], [2.811, 3.336, 20.26], [6.219, 6.286, 20.054], [2.702, 7.377, 23.925], [6.202, 11.156, 25.311], [9.702, 9.905, 23.726], [7.975, 0.762, 21.864], [6.219, 4.897, 21.593], [7.886, 8.769, 22.067], [0.949, 3.244, 24.216], [7.952, 3.245, 24.214], [2.699, 11.152, 25.311], [7.955, 4.611, 25.691], [1.078, 0.81, 21.673], [9.685, 8.725, 20.24], [2.699, 5.905, 25.316], [6.203, 2.127, 23.922], [4.407, 0.802, 21.72], [4.452, 7.053, 25.742], [7.953, 9.859, 25.683], [4.456, 7.432, 20.418], [2.699, 9.904, 23.724], [2.766, 8.714, 20.183], [2.68, 0.75, 19.753], [9.776, 4.806, 18.897], [3.463, 9.913, 15.438], [1.529, 1.849, 18.022], [4.026, 6.028, 15.769], [2.694, 6.233, 20.083], [9.762, 1.294, 15.689], [8.106, 1.469, 16.493], [4.818, 5.996, 17.239], [4.245, 0.876, 15.418], [1.999, 8.161, 15.848], [-0.076, 9.45, 16.398], [9.773, 10.035, 13.792], [3.955, 9.369, 13.697], [1.686, 10.655, 14.854], [9.075, 5.046, 17.601], [8.372, 6.793, 16.608], [8.156, 2.144, 18.071], [8.55, 3.762, 13.474], [9.133, 5.109, 14.026], [-0.27, 7.02, 16.302], [2.824, 1.074, 18.192], [0.773, 3.514, 21.865], [0.072, 5.137, 14.248], [6.577, 6.071, 16.946], [4.33, 7.336, 18.225], [6.196, 8.77, 20.117], [7.388, 10.466, 16.596], [0.777, 8.151, 16.72], [4.421, 4.572, 18.018], [0.573, 4.051, 18.911], [9.909, 6.141, 19.731]]}, "run_times": ["melt and quench of 2 cells with the learned potential PET-MAD, 64 runs (176 atoms): 3,109 to 8,227 s each on 4 vCPUs (AMD EPYC, Intel Xeon).", "r²SCAN relaxation, 126 runs (176 atoms): 161 to 2,006 s each on 16 vCPUs (AMD EPYC, Intel Xeon).", "HSE06 single point, 3 runs (176 atoms): 823 to 1,023 s each on 16 vCPUs (AMD EPYC)."]}